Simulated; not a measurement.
{"formula": "V5NiPt4", "space_group": "P4/mmm", "property": "magnetic ground state among collinear orders", "method": {"name": "r²SCAN", "program": "dft", "known_error": "On metals of V to Ni other than oxides and halides in our tests, it told rightly whether a magnet has a net moment or is an antiferromagnet in 82 of 96, made strong magnets' net moments 14% too large on average, and gave moments to 13 of 22 that have no magnetic order. Its competing phases and elements may have used any of our builds. Put on one zero, their energies agreed within 0.13 meV per atom in nine of ten, but about one magnetic run in fifty ended in another state."}, "notes": ["The moments are spins alone, and a site's is that within a sphere whose radius is about 0.4 of its atom's shortest bond.", "A label such as V1 counts that element's sites, in the structure's order.", "The values with spin–orbit coupling rest on a further run, with no atom moved and the spins started along c. All the others leave it out.", "The polarisation is averaged over about 0.1 eV.", "Moments that are too large can reverse the polarisation's sign, as they do in iron.", "In our tests r²SCAN made most magnetic metals' net moments too large, a few by over half. A weak moment can be several times too large, and even a large one may not be real."], "caution": "Some of these results are doubtful; see the notes after them.", "structure": {"cell": {"a": 2.691, "c": 19.024}, "sites": [["V", "1a", 0, 0, 0], ["V", "2g", 0, 0, 0.2048], ["V", "2g", 0, 0, 0.4097], ["Ni", "1d", 0.5, 0.5, 0.5], ["Pt", "2h", 0.5, 0.5, 0.1023], ["Pt", "2h", 0.5, 0.5, 0.3061]], "relaxed_in": "r²SCAN", "starting_structure": "a calculated one from the Alexandria database"}, "values": {"magnetic_order": "ferrimagnetic", "kind_of_order_is_decided_in_this_method": true, "net_moment_μB_per_formula_unit": 0.42, "magnetisation_T": 0.035, "site_moments_μB": {"V1": [1.03, -1.03], "V2": [1.01, -1.04], "V3": [1.14, -1.04], "Ni": 0.36}, "spin_polarisation_at_fermi_level_percent": 1, "with_spin_orbit": {"sizes_of_spin_moments_μB": {"V": {"from": 0.95, "to": 1.12}, "Ni": 0.38}, "net_spin_moment_μB_per_formula_unit": 0.47}, "without_it_on_the_same_k_points": {"sizes_of_spin_moments_μB": {"V": {"from": 0.99, "to": 1.14}, "Ni": 0.39}, "net_spin_moment_μB_per_formula_unit": 0.48}, "list_of_orders": [{"order": "spins opposed in all of the V1–V1 pairs at 2.67 Å and none of the V1–V2 pairs at 3.91 Å (no moment on Ni)", "energy_meV_per_magnetic_atom": -35}, {"order": "spins opposed in all of the V1–V1 pairs at 2.67 Å and all of the V1–V2 pairs at 3.91 Å (0.5 to 1.0 μB on V and no moment on Ni)", "energy_meV_per_magnetic_atom": -28}, {"order": "spins opposed in all of the V1–V1 pairs at 2.67 Å and none of the V1–V2 pairs at 3.91 Å (0.6 to 1.0 μB on V and no moment on Ni)", "energy_meV_per_magnetic_atom": -21}, {"order": "parallel spins (0.2 μB on only 2/5 of the V)", "energy_meV_per_magnetic_atom": 0}]}, "ground_state": {"method": "r²SCAN", "program": "dft", "energy_above_hull_meV_per_atom": 66}, "notes_on_the_results": {"notes": ["By their coarse meshes of k-points, the list's energies can be several meV off.", "Spins are opposed in all of the V1–V1 pairs at 2.69 Å and in all of the V2–V2 pairs at 2.69 Å.", "This is the lowest state found from 33 collinear starts. The list's distances and energies, per V, are from rougher runs with fewer k-points, on the structure relaxed from parallel spins. The order that ends lowest has half of Ni–V3 at 2.56 Å, all of V1–V1 at 2.67 Å and none of V1–V2 at 3.91 Å opposed. With the two compared states relaxed and with the full k-points, this state lies 40 meV per V below parallel spins. The list leaves out further states, from −27 up."]}}